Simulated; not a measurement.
{"material": "amorphous Fe₆₈B₂₅Sc₇", "nominal_atomic_percent": {"B": 25.0, "Fe": 68.0, "Sc": 7.0}, "how_its_cells_were_made": "The learned potential PET-OMat-S 1.0 cooled 4 melts of about 100 atoms (starting temperature 2400 to 2600 K) at 67 to 72 K/ps, with its pressure corrected to DFT's, to 45% of their starting temperature, and then to 300 K in a few ps. VASP, in r²SCAN at one k-point, with collinear spin from a ferromagnetic start, then relaxed each glass's atoms and volume at 0 K. So fast a quench leaves more disorder than a real glass has, and the composition may really crystallise or unmix.", "cell": "Number 4 of 4. One cell's values scatter about the glass's.", "atoms_in_the_cell": {"B": 25, "Fe": 68, "Sc": 7}, "structure": {"method": "A learned potential's quench, relaxed in r²SCAN by VASP.", "cubic_cell_side_angstrom": 10.29, "positions_angstrom": {"B": [[2.43, 4.01, 8.12], [1.05, 8.93, 5.58], [0.12, 9.71, 9.46], [1.52, 6.19, 0.22], [6.78, 0.61, 10.12], [2.83, 8.09, 8.28], [9.78, 1.54, 7.08], [9.71, 6.75, 3.56], [9.32, 6.79, 6.61], [2.26, 3.55, 2.13], [4.39, 6.88, 2.15], [9.35, 3.32, 2.06], [0.79, 0.47, 3.12], [6.72, 8.52, 3.06], [5.88, 1.5, 5.32], [4.0, 0.85, 7.97], [1.48, 0.38, 10.15], [9.91, 5.69, 0.21], [8.57, 3.66, 3.61], [6.13, 7.73, 7.45], [3.09, 4.12, 3.52], [4.09, 9.12, 4.94], [5.74, 3.08, 7.81], [6.02, 1.97, 2.02], [7.62, 7.88, 10.11]], "Fe": [[9.2, 5.7, 8.53], [6.92, 3.85, 1.97], [4.61, 0.99, 3.22], [4.57, 9.18, 7.15], [9.37, 8.84, 5.92], [2.1, 6.09, 8.51], [8.06, 7.46, 4.44], [8.45, 8.04, 1.9], [9.46, 2.9, 5.4], [8.08, 1.66, 1.16], [7.0, 3.08, 6.23], [5.45, 4.75, 6.52], [6.04, 9.89, 4.56], [4.73, 5.23, 3.41], [0.48, 6.93, 1.85], [0.27, 8.69, 3.53], [6.21, 6.54, 9.11], [1.19, 2.75, 6.98], [4.83, 3.18, 4.62], [7.68, 1.83, 8.72], [2.53, 2.04, 9.24], [4.27, 3.16, 2.07], [6.35, 9.23, 8.96], [9.06, 3.49, 7.66], [6.88, 4.73, 4.4], [8.96, 5.3, 5.15], [4.38, 4.57, 8.63], [9.74, 7.69, 10.01], [5.91, 7.92, 0.97], [0.68, 4.01, 9.21], [8.07, 0.93, 5.86], [0.04, 9.88, 1.32], [0.59, 7.8, 7.66], [2.42, 0.33, 1.86], [9.04, 10.13, 7.9], [4.57, 8.87, 2.83], [8.38, 9.74, 10.23], [6.58, 6.44, 2.65], [0.56, 5.13, 6.86], [7.35, 6.05, 6.77], [8.85, 3.74, 0.06], [10.18, 1.6, 9.28], [8.33, 9.9, 3.63], [5.25, 5.27, 0.79], [2.82, 7.32, 3.91], [3.98, 0.72, 5.76], [2.74, 7.99, 6.22], [0.22, 0.54, 5.22], [0.67, 4.46, 1.29], [2.34, 9.76, 4.19], [7.11, 9.05, 6.37], [0.75, 2.09, 1.33], [8.24, 7.92, 8.12], [4.36, 6.78, 7.68], [2.53, 8.16, 1.76], [0.6, 6.94, 5.23], [8.83, 5.36, 2.4], [2.83, 4.25, 0.1], [6.47, 10.24, 1.79], [7.12, 2.0, 3.76], [9.47, 1.7, 3.3], [1.68, 8.42, 9.91], [6.97, 4.31, 8.87], [2.77, 5.64, 2.02], [3.73, 6.91, 10.12], [5.95, 0.99, 7.32], [7.78, 5.95, 0.41], [3.8, 2.69, 7.13]], "Sc": [[1.73, 0.06, 7.58], [3.98, 9.78, 10.05], [2.22, 2.11, 4.3], [5.42, 7.16, 5.09], [5.19, 2.36, 10.02], [0.71, 4.57, 3.8], [2.98, 5.1, 5.82]]}}, "density": {"method": "The volume that VASP's r²SCAN gave after the learned potential's quench.", "known_error": "Against 31 measured amorphous metals it was 3% high on average, and its root-mean-square error in a change was 9%.", "g_per_cm3": 6.68}}